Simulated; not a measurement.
{"film": "amorphous In–Ga–Zn oxide (In:Ga:Zn = 4:1:1)", "defect": "one added H", "method": "Plane-wave PAW DFT in VASP 6.6.1, with the potentials In_d, Ga_d_GW, Zn, O and H, at 450 eV, in a periodic amorphous cell of about 72 metal atoms, made self-consistent at the one k-point (¼, ¼, ¼). Each run begins with a rough one in PBEsol, which in a charged cell gives a BRMIX warning, as it starts from neutral atoms. Every run is a single point at a structure that r²SCAN relaxed in our DFT code, in a cell that a learned potential had quenched. A defect's structure is a minimum from a search about one site. It needn't be the lowest there, nor its charge the stable one. The cell has one defect for about 100 O, and a uniform background cancels any charge. Its O are matched to the perfect film's by the least movement, which also names any vacant site, and a distance from the defect is from the nearest of that site and its H. r²SCAN and LAK are meta-GGAs, and HSE06 is a screened hybrid. A shift is a core electron's binding energy, as XPS sees it, less its element's mean in the perfect cell. An initial-state shift has no hole, and is that of the depth of r²SCAN's 1s level, for the metals too. A shift with the hole comes from the cost in total energy of taking an electron from one atom's O 1s, In 3d, Ga 2p or Zn 2p shell and out of the cell, while the valence electrons relax, without spin, and the atoms and the other core electrons are held. That cost less the 1s level's depth is set against its mean over eight O, or two atoms of that metal, drawn at random from the perfect cell, and the difference is added to the initial-state shift. A defect's cell is aligned with the perfect one on the levels of the half of the atoms that lie furthest from the defect. The atoms described are any hydroxyl's O, the nearest metal to any H on metal and, where electrons are trapped, the nearby metal or pair of metals whose spheres gain most s electrons in r²SCAN. Beside an H, those must also match the metals that hold the electrons in our DFT code. If that leaves no O or no metal, the most changed one is added, which is that within 4 Å whose 1s level the defect moves most, up or down. In, Ga and Zn count as bonded to O within 2.65, 2.35 and 2.5 Å, and to H within 2.45, 2.2 and 2.25, and H to O within 1.3.", "film's_making": "The film is modelled by 7 cubic, periodic and stoichiometric cells of 174 atoms, with no surface and no hydrogen of their own. A learned potential cooled each from a melt, at 10 K/ps from 1,900 to 700 K, at no pressure. 1 more of this film's cells was dropped for beginning to crystallise. r²SCAN relaxed the cells to zero pressure, though a cube keeps a shear stress of about 1 GPa, and aged them: it put a vacancy (neutral, and +2) or a proton at each O, or a hydride beside each metal atom, relaxed, undid that and relaxed again, and kept any form that was over 0.04 eV lower with no O–O or metal–metal bond. A wider search can still find lower ones. A sputtered or ALD film isn't made so, and its structure may differ.", "known_errors": "An initial-state shift can have the wrong sign beside a defect: in our first 450 or so defects, r²SCAN's hole added 0.4 to 1.0 eV at a hydroxyl, and took 0.3 to 1.0 eV from a metal with trapped electrons, 0.2 ± 0.1 from a hydride's metal and 0.1 ± 0.2 from an O beside a vacancy. Beside a charged defect that was alone, with no free carriers, the shifts would be roughly 0.2 eV higher for each positive charge and lower for each negative one, which can be 100% of them, and that isn't added. The few drawn atoms leave the zero of the shifts with a hole unsure by about 0.04 eV, or 8% of a shift of 0.5 eV. In five defects' cells, a cutoff of 600 eV or four k-points moved r²SCAN's shifts by at most 0.01 eV, or 2% of their mean size. Between gases, such shifts were within about 5% of those of PySCF with all electrons, though each metal had only two or three gases. No larger cell was tried, and no second code has repeated a film.", "lab_check": "Against hydroxyls' measured O 1s shifts in eight crystalline hydroxides and oxyhydroxides, r²SCAN's were 14% (0.16 eV) off on average, mostly too small, which passes our bar of 25%. LAK's and HSE06's were 12% off. In amorphous InGaZnO₄, ZnGa₂O₄ and ZnAl₂O₄, seven separations of O 1s from a metal's line, less the same in that metal's own oxide, were 92% (0.23 eV) off in r²SCAN, which misses that bar, though the sources themselves scatter by 0.1 to 0.3 eV. The shifts of metal–metal bonds in GaSe and InSe had the right sign and were 33% too small, but are too few for a test. No shift at a vacancy or a hydride was checked.", "series": "XPS shifts: added H atoms in amorphous In–Ga–Zn oxide (In:Ga:Zn = 4:1:1)", "cell": {"name": "cell 6, site 170", "atoms_with_no_defect": "In48 Ga12 Zn12 O102", "side_Å": 13.17, "film's_density_g/cm³": 6.37}, "charge": "+1", "hydrogen_is": "a hydroxyl", "atoms_within_4_Å_of_the_defect_or_described_below,_by_their_numbers_in_this_cell,_xyz_in_Å": "H 174: 0.00 0.00 0.00; O 127: -0.49 0.74 -0.40; O 158: 0.85 -1.38 -1.24; In 28: 1.02 2.16 -0.71; In 35: -0.92 -0.80 -2.20; O 170: 0.28 1.29 2.28; In 45: -1.58 1.89 1.24; O 155: 2.48 -0.75 1.23; In 20: 1.55 -2.51 0.39; O 104: -2.68 -1.03 -1.14; O 164: 0.36 -2.38 2.10; In 2: 1.34 -0.36 2.97; In 12: 2.79 -0.75 -1.88; O 111: -0.38 3.53 0.29; O 146: 2.43 1.30 -2.26; O 122: 2.78 2.28 0.30; O 89: -2.71 0.61 2.54; O 130: -1.50 0.82 -3.37; O 152: -3.13 2.18 -0.13; Zn 70: -3.79 0.55 -0.90", "atoms": [{"line": "O 1s of atom 127", "is": "a hydroxyl's O", "neighbours_(and_how_many_O_each_metal_has)": "In at 2.09 Å (5 O), In at 2.28 Å (6 O), In at 2.41 Å (6 O); H at 0.972 Å", "from_the_defect_Å": 0.97, "in_the_perfect_film": "In at 2.00 Å (5 O), In at 2.12 Å (5 O), In at 2.15 Å (6 O)", "moved_from_there_Å": 0.12, "initial-state_shift_in_r²SCAN_eV": 0.97, "of_which_the_change_from_the_perfect_film_eV": 1.78, "shift_with_the_hole_eV": {"r²SCAN": 1.67, "LAK": 1.81, "HSE06": 1.7}}, {"line": "In 3d of atom 28", "is": "the most changed metal within 4 Å", "neighbours": "O at 2.03, 2.09, 2.10, 2.20 and 2.27 Å; nearest metal Zn at 3.08 Å", "from_the_defect_Å": 2.49, "in_the_perfect_film": "O at 2.00, 2.03, 2.15, 2.27 and 2.29 Å; nearest metal Zn at 3.12 Å", "moved_from_there_Å": 0.14, "initial-state_shift_in_r²SCAN_eV": 0.24, "of_which_the_change_from_the_perfect_film_eV": 0.43, "shift_with_the_hole_eV": {"r²SCAN": 0.31, "LAK": 0.31, "HSE06": 0.32}}], "other_atoms_within_4_Å": {"columns": "the atom (and its neighbours), its distance from the defect in Å, its initial-state shift in r²SCAN, and the change in that from the perfect film, in eV", "rows": ["O 158 (In3) 2.04 -0.21 0.13", "In 35 (6 O, was 5 O) 2.52 -0.06 0.35", "O 170 (In3) 2.64 -0.54 0.12", "In 45 (6 O) 2.76 -0.33 0.25", "O 155 (In2Ga) 2.87 0.12 0.03", "In 20 (6 O) 2.98 -0.65 0.00", "O 104 (InZn2) 3.09 -0.58 0.06", "O 164 (In4) 3.20 -0.10 0.03", "In 2 (6 O) 3.28 0.09 0.04", "In 12 (5 O) 3.44 -0.07 0.05", "O 111 (In3Ga) 3.56 -0.13 0.21", "O 146 (In3Zn) 3.57 0.31 0.10", "O 122 (In2Zn) 3.61 -0.10 0.12", "O 89 (In2Ga) 3.76 -0.11 0.07", "O 130 (In2Ga) 3.78 -0.20 0.07", "O 152 (InZn2) 3.82 -0.64 0.10", "Zn 70 (4 O) 3.93 -0.20 0.01"]}, "initial-state_shifts_in_r²SCAN_of_the_cell's_101_O_other_than_a_hydroxyl's": {"mean_change_from_the_perfect_film_of_the_11_within_4_Å_eV": 0.1, "greatest_eV": {"here": 0.72, "at_the_same_sites_in_the_perfect_film": 0.69}, "number_over_+0.8_eV": {"here": 0, "at_the_same_sites_in_the_perfect_film": 0}}, "rough_addition_to_the_shifts_beside_the_defect_if_it_were_alone,_with_no_background_or_free_carriers,_as_a_point_charge_in_the_film's_calculated_static_permittivity_eV": 0.18, "mean_seconds_for_one_hole_on_16_vCPUs,_with_the_last_two_starting_from_r²SCAN's_orbitals": {"the start in PBEsol": 301, "r²SCAN": 378, "LAK": 481, "HSE06": 2371}, "run_times": ["r²SCAN ground state, with core levels and field gradients, in VASP, 2 runs (174 to 175 atoms): 714 to 996 s each on 16 vCPUs (AMD EPYC, Intel Xeon).", "single points with a core hole in r²SCAN, then LAK, then HSE06, in VASP, 2 runs (175 atoms): 3,321 to 3,744 s each on 16 vCPUs (AMD EPYC).", "LAK ground state, with core levels and field gradients, in VASP (175 atoms): 1,106 s on 16 vCPUs (AMD EPYC).", "HSE06 ground state, with core levels and field gradients, in VASP (175 atoms): 2,234 s on 16 vCPUs (AMD EPYC)."]}